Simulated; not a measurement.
{"material": "amorphous Ge₂Y₂O₇ on 4H-SiC", "family": "amorphous insulators on GaN and silicon carbide", "design": {"channel": "4H-SiC", "host": "Y", "guest": "Ge", "share": 0.5, "nitrogen": 0}, "what": "one cell of amorphous Ge₂Y₂O₇", "formula": "Y20Ge20O70", "method": "Quenched from the melt with the learned potential PET-MAD, which also gave the vibrations, and relaxed with its cell in r²SCAN (our DFT code). The gap with vibrations is from one snapshot, so its difference from the gap at rest is noisy. A gap is at Γ. It passes over one filled level for every 20 anions, and up to as many empty ones that are spread over fewer than ten atoms. The optical permittivity is from r²SCAN in VASP.", "check_against_measurements": {"summary": "Barriers for holes were compared with 18 photoemission values from three groups, mostly of simple oxides on GaN. A change of insulator within one group's values was 0.63 eV off, against 1.03 eV for predicting no change, but among the metal oxides alone it was hardly better than predicting no change. Barriers for electrons failed the same check (1.6 eV off, no better than no change), and oxynitrides, the interface's own dipole and the other properties are unchecked.", "properties": {"barrier for holes": {"bar": "missed, with an error in a change of 0.63 eV, where 0.5 was allowed and predicting no change gives 1.03", "least_change_taken_as_resolved": "0.65 eV"}}, "failed": {"barrier for electrons": "an error in a change of 1.63 eV, against a bar of 0.50 and 1.60 for predicting no change"}}, "known_limit": "Against 12 measured cases on GaN and SiC, ten of this method's conduction edges were within about 0.8 eV, as often high as low. MgO's was about 3 eV too low, and that of an oxide of Al and Ti 1.5 eV too high. So a change in the barrier for electrons between insulators was no better than predicting none.", "caveats": ["By our own rule, a cell is partly crystallised if its cations' strongest Bragg peak is over half a perfect crystal's. Glassy ones have 0.15 to 0.4 of it, and some lie between.", "The hybrid's gaps of these glasses can miss those of real films by about 2 eV either way. Silica's is 9.9 eV against a measured 8.9 (Afanas'ev and Stesmans, 2000), and MgO's barriers on GaN are 2.3 eV for holes and 0.1 for electrons, against a measured 1.2 and 2.8 (Supardan and colleagues, 2019)."], "quench_ps": 13.8, "partly_crystallised": false, "density_g_cm3": 4.499, "optical_permittivity_zz": 3.198, "gap_ev": {"r2scan": 3.914, "hse06": 5.023, "dielectric_dependent_pbe0": 6.385, "dielectric_dependent_pbe0_with_vibrations": 6.149}, "cations": {"Ge": {"anions_around": 4.25, "median_bond_angstrom": 1.772}, "Y": {"anions_around": 6.6, "median_bond_angstrom": 2.317}}, "largest_force_left_ev_angstrom": 0.053, "structure_from_learned_potential": {"lattice_angstrom": [[11.728, 0.0, 0.0], [0.0, 11.728, 0.0], [0.0, 0.0, 11.728]], "sites_fractional": [["O", 0.8344, 0.4657, 0.811], ["Y", 0.4298, 0.0783, 0.247], ["O", 0.6152, 0.8779, 0.1837], ["O", 0.2553, 0.6039, 0.2195], ["O", 0.5142, 0.8067, 0.9337], ["Y", 0.6586, 0.6906, 0.9158], ["Y", 0.9636, 0.8209, 0.1337], ["Y", 0.6222, 0.0016, 0.0142], ["Y", 0.2076, 0.5611, 0.6378], ["O", 0.3794, 0.5473, 0.5648], ["Ge", 0.0569, 0.3559, 0.5339], ["O", 0.7085, 0.6588, 0.7485], ["O", 0.7598, 0.0633, 0.8849], ["O", 0.2101, 0.715, 0.7392], ["O", 0.9602, 0.9928, 0.1999], ["O", 0.4026, 0.7955, 0.5532], ["Ge", 0.9824, 0.4263, 0.801], ["O", 0.4059, 0.9575, 0.0833], ["O", 0.2837, 0.1857, 0.4978], ["O", 0.1165, 0.9677, 0.7697], ["Ge", 0.6828, 0.4042, 0.5639], ["Ge", 0.3075, 0.3193, 0.2217], ["Ge", 0.1964, 0.0808, 0.4456], ["O", 0.4173, 0.6877, 0.3569], ["O", 0.8335, 0.7563, 0.257], ["O", 0.2613, 0.7308, 0.0055], ["O", 0.8573, 0.725, 0.5537], ["Ge", 0.689, 0.4243, 0.8318], ["O", 0.6158, 0.6822, 0.2662], ["O", 0.9593, 0.2108, 0.1443], ["Y", 0.1251, 0.1187, 0.1947], ["Ge", 0.7697, 0.0424, 0.7395], ["O", 0.5962, 0.6285, 0.504], ["O", 0.6041, 0.5069, 0.9218], ["O", 0.0647, 0.1179, 0.3847], ["Y", 0.8408, 0.2316, 0.9818], ["O", 0.2485, 0.1676, 0.8012], ["Ge", 0.8083, 0.8701, 0.5549], ["O", 0.2997, 0.1821, 0.1402], ["O", 0.0573, 0.533, 0.3025], ["Ge", 0.7376, 0.4856, 0.1613], ["O", 0.8054, 0.1697, 0.323], ["O", 0.2817, 0.3891, 0.6876], ["O", 0.3217, 0.4531, 0.3404], ["Y", 0.3441, 0.1118, 0.9712], ["Ge", 0.5065, 0.0998, 0.7268], ["Ge", 0.8294, 0.6272, 0.6724], ["Ge", 0.7179, 0.7596, 0.1636], ["O", 0.6244, 0.4036, 0.7007], ["O", 0.7987, 0.4967, 0.2967], ["O", 0.0942, 0.4955, 0.8639], ["Y", 0.0647, 0.1474, 0.7562], ["O", 0.2046, 0.9465, 0.52], ["Ge", 0.506, 0.7924, 0.2584], ["Y", 0.5363, 0.9547, 0.5031], ["O", 0.744, 0.2777, 0.5147], ["O", 0.8315, 0.3923, 0.0936], ["O", 0.1493, 0.0659, 0.0012], ["O", 0.023, 0.444, 0.6533], ["O", 0.7223, 0.6178, 0.0873], ["O", 0.7904, 0.5167, 0.5647], ["O", 0.0648, 0.2201, 0.5926], ["O", 0.9532, 0.6456, 0.7492], ["Y", 0.7501, 0.6489, 0.4103], ["Ge", 0.8641, 0.105, 0.2045], ["O", 0.781, 0.8971, 0.7021], ["O", 0.4415, 0.901, 0.3381], ["O", 0.8906, 0.9701, 0.4921], ["O", 0.0442, 0.851, 0.961], ["O", 0.3961, 0.2956, 0.9071], ["Y", 0.259, 0.8254, 0.3795], ["O", 0.5281, 0.1533, 0.0921], ["Ge", 0.3862, 0.8257, 0.0104], ["Y", 0.2785, 0.8817, 0.686], ["O", 0.8839, 0.1196, 0.6875], ["O", 0.5632, 0.3932, 0.4704], ["Y", 0.9706, 0.3858, 0.2507], ["O", 0.4282, 0.9964, 0.6553], ["O", 0.5072, 0.0723, 0.8712], ["O", 0.4211, 0.2651, 0.3115], ["O", 0.6408, 0.076, 0.66], ["Y", 0.5292, 0.3287, 0.0274], ["O", 0.1455, 0.8131, 0.2166], ["O", 0.6825, 0.8482, 0.4763], ["Ge", 0.4547, 0.6606, 0.5069], ["O", 0.1984, 0.6572, 0.4551], ["Y", 0.0834, 0.6799, 0.8747], ["O", 0.4334, 0.7324, 0.1391], ["O", 0.2973, 0.9146, 0.8932], ["O", 0.1574, 0.3116, 0.2395], ["O", 0.7664, 0.8212, 0.0314], ["O", 0.4529, 0.234, 0.6824], ["Y", 0.4436, 0.5484, 0.2228], ["Ge", 0.1469, 0.9453, 0.9148], ["Y", 0.6319, 0.2574, 0.3547], ["Ge", 0.1923, 0.5406, 0.3577], ["O", 0.6836, 0.2968, 0.9102], ["Ge", 0.1807, 0.6937, 0.1307], ["O", 0.557, 0.0977, 0.3898], ["O", 0.3774, 0.4077, 0.1211], ["O", 0.7604, 0.1011, 0.0996], ["O", 0.9762, 0.2843, 0.8543], ["O", 0.6025, 0.422, 0.185], ["Y", 0.372, 0.3499, 0.5034], ["Ge", 0.3375, 0.284, 0.7717], ["O", 0.9574, 0.3369, 0.4287], ["O", 0.1771, 0.4314, 0.4883], ["Y", 0.9013, 0.1538, 0.4922], ["O", 0.0512, 0.6544, 0.0704], ["O", 0.2538, 0.0235, 0.3129]]}, "structure_after_r2scan": {"lattice_angstrom": [[11.626, 0.064, -0.022], [0.064, 11.728, 0.096], [-0.022, 0.096, 11.778]], "sites_fractional": [["O", 0.8352, 0.4641, 0.814], ["Y", 0.4319, 0.077, 0.245], ["O", 0.6118, 0.8774, 0.1823], ["O", 0.2524, 0.6014, 0.2193], ["O", 0.51, 0.8037, 0.9332], ["Y", 0.6562, 0.6914, 0.9128], ["Y", 0.9607, 0.8238, 0.1313], ["Y", 0.6274, 0.0019, 0.0139], ["Y", 0.2057, 0.5616, 0.6394], ["O", 0.3786, 0.547, 0.5657], ["Ge", 0.0556, 0.357, 0.534], ["O", 0.7086, 0.6595, 0.7469], ["O", 0.7663, 0.0617, 0.8863], ["O", 0.2095, 0.7151, 0.7387], ["O", 0.9611, 0.9931, 0.2009], ["O", 0.3995, 0.7944, 0.5517], ["Ge", 0.9853, 0.4281, 0.8022], ["O", 0.4008, 0.9565, 0.0839], ["O", 0.286, 0.1852, 0.4945], ["O", 0.1158, 0.9701, 0.7682], ["Ge", 0.6833, 0.4036, 0.5648], ["Ge", 0.3075, 0.3195, 0.2197], ["Ge", 0.1966, 0.0826, 0.4438], ["O", 0.4143, 0.6873, 0.3565], ["O", 0.8325, 0.757, 0.2546], ["O", 0.259, 0.7291, 0.0055], ["O", 0.8596, 0.7238, 0.5533], ["Ge", 0.6887, 0.4239, 0.8333], ["O", 0.615, 0.6819, 0.2666], ["O", 0.9589, 0.2123, 0.1477], ["Y", 0.1256, 0.1189, 0.1927], ["Ge", 0.7753, 0.0405, 0.7418], ["O", 0.597, 0.6305, 0.5031], ["O", 0.6038, 0.5076, 0.9214], ["O", 0.0636, 0.1209, 0.3826], ["Y", 0.8444, 0.2335, 0.9831], ["O", 0.2527, 0.1655, 0.8004], ["Ge", 0.8127, 0.8702, 0.5569], ["O", 0.2995, 0.1837, 0.1382], ["O", 0.054, 0.5341, 0.3054], ["Ge", 0.7366, 0.4865, 0.1614], ["O", 0.8034, 0.1689, 0.3247], ["O", 0.2819, 0.3869, 0.686], ["O", 0.3218, 0.4522, 0.3418], ["Y", 0.3449, 0.1106, 0.9713], ["Ge", 0.5089, 0.0951, 0.7273], ["Ge", 0.8291, 0.6252, 0.671], ["Ge", 0.715, 0.7589, 0.1618], ["O", 0.6265, 0.4024, 0.7018], ["O", 0.7974, 0.4987, 0.2961], ["O", 0.0996, 0.4968, 0.8617], ["Y", 0.0671, 0.1505, 0.7557], ["O", 0.205, 0.9483, 0.5196], ["Ge", 0.5032, 0.7914, 0.2581], ["Y", 0.5337, 0.9515, 0.5025], ["O", 0.7443, 0.2768, 0.5159], ["O", 0.8318, 0.3945, 0.0935], ["O", 0.1455, 0.0675, 0.9987], ["O", 0.0229, 0.4416, 0.6544], ["O", 0.719, 0.6192, 0.0865], ["O", 0.7912, 0.5154, 0.5652], ["O", 0.0681, 0.2196, 0.5905], ["O", 0.955, 0.6408, 0.7474], ["Y", 0.7522, 0.6506, 0.4088], ["Ge", 0.864, 0.1062, 0.2075], ["O", 0.7903, 0.8958, 0.7042], ["O", 0.4409, 0.9001, 0.3381], ["O", 0.8972, 0.9691, 0.4943], ["O", 0.0401, 0.8532, 0.9583], ["O", 0.3967, 0.296, 0.9068], ["Y", 0.2557, 0.826, 0.3806], ["O", 0.5274, 0.1508, 0.0898], ["Ge", 0.383, 0.8255, 0.011], ["Y", 0.2771, 0.8816, 0.6864], ["O", 0.8863, 0.1216, 0.6881], ["O", 0.5619, 0.3933, 0.4719], ["Y", 0.9712, 0.3874, 0.2514], ["O", 0.4307, 0.992, 0.6575], ["O", 0.5088, 0.0687, 0.8717], ["O", 0.4243, 0.2644, 0.3071], ["O", 0.6448, 0.0732, 0.6627], ["Y", 0.5279, 0.3287, 0.0294], ["O", 0.1455, 0.8137, 0.2142], ["O", 0.6857, 0.8516, 0.4783], ["Ge", 0.453, 0.6599, 0.5062], ["O", 0.1959, 0.6578, 0.4544], ["Y", 0.0833, 0.6811, 0.8745], ["O", 0.4294, 0.7332, 0.1402], ["O", 0.2951, 0.9138, 0.8944], ["O", 0.1574, 0.3123, 0.2392], ["O", 0.7637, 0.8238, 0.0302], ["O", 0.4557, 0.2308, 0.6827], ["Y", 0.442, 0.5477, 0.2235], ["Ge", 0.1439, 0.947, 0.9138], ["Y", 0.6292, 0.2576, 0.3568], ["Ge", 0.1911, 0.5413, 0.359], ["O", 0.6837, 0.2962, 0.9132], ["Ge", 0.1783, 0.6936, 0.1303], ["O", 0.5566, 0.0961, 0.3903], ["O", 0.3755, 0.4104, 0.1198], ["O", 0.7614, 0.1039, 0.1005], ["O", 0.9816, 0.2858, 0.8568], ["O", 0.6018, 0.4218, 0.1852], ["Y", 0.3708, 0.3503, 0.5045], ["Ge", 0.341, 0.2827, 0.7712], ["O", 0.9556, 0.3389, 0.4293], ["O", 0.1759, 0.4332, 0.4897], ["Y", 0.902, 0.1536, 0.4931], ["O", 0.0475, 0.6562, 0.0696], ["O", 0.2539, 0.0251, 0.3124]]}, "run_times": ["r²SCAN and HSE06 on the channel's crystal in our DFT code (8 atoms): 8 s on 16 vCPUs (Intel Xeon).", "melt, quench and vibrations of the glass with PET-MAD, 6 runs (110 atoms): 1,279 to 2,156 s each on 4 vCPUs (AMD EPYC, Intel Xeon).", "r²SCAN relaxation of the glass in our DFT code, 6 runs (110 atoms): 194 to 451 s each on 16 vCPUs (AMD EPYC, Intel Xeon).", "levels of the glass in our DFT code, once with HSE06 and twice with dielectric-dependent PBE0, 6 runs (110 atoms): 304 to 824 s each on 16 vCPUs (AMD EPYC, Intel Xeon).", "melt and quench of the insulator on the channel with PET-MAD, 10 runs (279 atoms): 930 to 4,121 s each on 16 vCPUs (AMD EPYC).", "r²SCAN relaxation of the stack in our DFT code, 10 runs (375 atoms): 166 to 498 s each on 16 vCPUs (AMD EPYC, Intel Xeon)."]}